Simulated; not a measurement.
{"formula": "Au8Ge2Bi", "space_group": "C2/m", "property": "orbital make-up of the electronic states", "method": {"name": "r²SCAN, with Löwdin's projections of the states", "program": "our DFT code", "known_error": "In our tests on 61 crystals, our DFT code and VASP agreed within 0.05 eV on a centre and 1 point on a share nine times in ten, but another choice of orbitals often changes a share by 10 to 60% of itself, and typically moves a centre by 0.1 eV, or by 0.3 for an early metal's d and 0.7 for a metal's p."}, "notes": ["Our DFT code projects the states on free atoms' orbitals, made orthogonal by Löwdin's method, and our own script averages over energy, so counts and shares are approximate.", "A shell's centre is the mean energy of the middle 80% of its filled states, over all its element's atoms, and its marks are the means around their 10% and 90% points. Its count includes its share of the bonds, so a formally empty shell has one too.", "Energies are from the Fermi level, and states are counted down to −12 eV, or −17 for Ge 4s, Ge 4p, Bi 6s and Bi 6p. A shell may have gaps between its marks, so its centre is a mean and needn't be a level. Weight in a distant band can pull a mark far out, and the centre too.", "Densities of states are of both spins, and are converged to about 5%, except beside narrow peaks and in dips. Those at the Fermi level are averaged over about 0.1 eV, so beside a steep edge they take in its tail.", "The rest of the states lies in shells that aren't named, such as most elements' outer s, or in no orbital, as between the atoms. Most metals' empty p shells aren't projected on, so their neighbours' counts and shares take in part of that weight.", "These states are calculated without spin–orbit coupling, which would split Au 5d and Bi 6p."], "caution": "The crystal's structure or ground state is in some doubt; see the notes after the results.", "values": {"filled_shells": {"Au 5d": {"electrons_per_atom": 9.7, "centre_eV": -4.56, "lower_mark_eV": -6.3, "upper_mark_eV": -2.9}, "Ge 4s": {"electrons_per_atom": 1.7, "centre_eV": -8.65, "lower_mark_eV": -10.8, "upper_mark_eV": -1.7}, "Ge 4p": {"electrons_per_atom": 2.8, "centre_eV": -4.09, "lower_mark_eV": -7.1, "upper_mark_eV": -0.6}, "Bi 6s": {"electrons_per_atom": 2.0, "centre_eV": -11.09, "lower_mark_eV": -12.3, "upper_mark_eV": -4.4}, "Bi 6p": {"electrons_per_atom": 3.2, "centre_eV": -3.5, "lower_mark_eV": -6.6, "upper_mark_eV": -0.6}}, "states_at_the_fermi_level_per_eV_per_atom": 0.36, "mean_states_per_eV_per_atom_in_ranges_from_the_fermi_level": {"−1.5 to 0 eV": 0.34, "−0.3 to 0 eV": 0.32, "0 to 0.3 eV": 0.35, "0 to 1.5 eV": 0.35}, "shares_at_the_fermi_level_percent": {"Ge 4p": 26, "Au 5d": 23, "Bi 6p": 14, "Ge 4s": 5, "the rest": 32}, "states_at_the_fermi_level_per_eV_per_atom_of_its_element": {"Au 5d": 0.11, "Ge 4s": 0.1, "Ge 4p": 0.52, "Bi 6s": 0.014, "Bi 6p": 0.56}}, "structure": {"cell": {"a": 13.852, "b": 3.71, "c": 9.662, "beta": 116.91}, "sites": [["Au", "4i", 0.1247, 0, 0.4545], ["Au", "4i", 0.1821, 0, 0.9023], ["Au", "4i", 0.3237, 0, 0.7537], ["Au", "4i", 0.4801, 0, 0.26], ["Ge", "4i", 0.3304, 0, 0.3402], ["Bi", "2a", 0, 0, 0]], "relaxed_in": "r²SCAN", "starting_structure": "a calculated one from the Alexandria database"}, "ground_state": {"method": "r²SCAN", "program": "our DFT code", "energy_above_hull_meV_per_atom": 105, "magnetic_order": "none"}, "notes_on_the_results": {"notes": ["Within 1.5 eV of the Fermi level the density of states, per eV and atom and averaged over about 0.1 eV, is highest (0.38) at +0.60 eV. Within 1.5 eV of the Fermi level it is lowest (0.31) at −0.25 eV.", "The remaining notes are on the crystal's structure and ground state.", "The crystal's relaxation moved far from the starting structure."]}, "run_times": {"this_property": ["Our DFT code, r²SCAN single point with density of states (11 atoms, 10×10×10 k-mesh, 19×19×19 k-mesh for the density of states): 2.2 min on 16 vCPUs (AMD EPYC)."]}}